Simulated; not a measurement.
{"formula": "FrTlNiF6", "space_group": "Imma", "property": "lattice thermal conductivity", "of": {"temperature_K": 300}, "method": {"name": "harmonic phonons by finite displacements in r²SCAN+U", "program": "Our DFT code for the forces and phonopy 4.13 for the interpolation, with our own scripts for the force constants and sums", "known_error": "In our tests of r²SCAN, 11 of 136 crystals with a measured structure had an imaginary mode, and in 7 crystals whose lowest mode was at 20i to 73i cm⁻¹, VASP's lay within 9 cm⁻¹ of it."}, "notes": ["Wavevectors q are in the reciprocal axes of the conventional cell.", "The vibrations are calculated without spin–orbit coupling, which can shift them with such heavy atoms.", "The remaining notes are on the crystal's structure and ground state.", "Nearly all the compounds of Fr from which the hull is built are copies of like elements' compounds, so a missing competing phase is likelier than usual.", "In our tests on five chlorides and bromides, the gap in r²SCAN with a U was up to 1.5 eV too narrow. We have tested no fluoride, whose gap may be several eV too narrow.", "r²SCAN+U can choose the wrong magnetic order, or give one to a crystal that really has none."], "caution": "Some of these results are doubtful; see the notes after them.", "structure": {"cell": {"a": 7.567, "b": 7.941, "c": 10.666}, "sites": [["Fr", "4e", 0, 0.25, 0.5922], ["Tl", "4a", 0, 0, 0], ["Ni", "4c", 0.25, 0.25, 0.25], ["F", "4e", 0, 0.25, 0.2959], ["F", "4e", 0, 0.25, 0.9056], ["F", "16j", 0.2164, 0.0685, 0.1197]], "relaxed_in": "r²SCAN+U (U = 2.4 eV on Ni)", "starting_structure": "a guess, made by putting other elements into another crystal's structure, with its cell estimated from like compounds, by learned potentials and a fit to DFT's volumes"}, "values": {"conductivity_W_per_m_K": null}, "ground_state": {"method": "r²SCAN+U", "program": "our DFT code", "energy_above_hull_meV_per_atom": 0, "magnetic_order": "antiferromagnetic"}, "notes_on_the_results": {"notes": ["No conductivity was calculated, since the Boltzmann equation needs every phonon to be real.", "There are imaginary modes at 2 of the 5 wavevectors that were calculated. The lowest calculated mode is 25i cm⁻¹ at the zone-boundary point q = (0, 0, 1). It has 64% of its kinetic energy on F and 33% on Tl. F moves furthest. So the crystal would distort at 0 K, unless zero-point motion prevents it. Heat can make such a structure stable, which harmonic phonons can't show."]}, "run_times": {"this_property": ["Our DFT code, r²SCAN+U single point, 77 runs (spin-polarised): from 27 s (18 atoms, 4×4×4 k-mesh) to 7.0 min (36 atoms, 32 k-points) on 16 vCPUs, summing to 4.6 h.", "Our DFT code, PBEsol+U single point (18 atoms, 3×3×3 k-mesh, spin-polarised): 70 s on 4 vCPUs (Intel Xeon).", "Our DFT code, PBEsol+U single point (18 atoms, 5×5×5 k-mesh, spin-polarised): 37 s on 16 vCPUs (Intel Xeon).", "Our DFT code, PBEsol+U relaxation (18 atoms, 3×3×3 k-mesh, spin-polarised, 6 steps): 47 s on 16 vCPUs (Intel Xeon).", "Our DFT code, PBEsol+U single point with band energies, 2 runs (18 atoms, 5×5×5 k-mesh, spin-polarised): 15 s (bands at 13 k-points) and 57 s (bands at 77 k-points) on 16 vCPUs.", "Our DFT code, PBEsol+U DFPT permittivity and Born charges with their ground state (18 atoms, 48 k-points, 4×4×4 k-mesh for the field's response in a reduced basis, spin-polarised): 6.1 min on 16 vCPUs (Intel Xeon).", "phonopy, phonon spectrum and thermal properties from given force constants (18 atoms): 6 s on 4 vCPUs (AMD EPYC).", "phonopy, phonon density of states from given force constants (18 atoms): 3 s on 4 vCPUs (AMD EPYC).", "Together these used 76 vCPU-hours."]}}